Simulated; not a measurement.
{"formula": "La3Th2UN6", "space_group": "C2/m", "property": "band gap", "method": {"name": "HSE06, without phonons or spin–orbit coupling", "program": "dft", "known_error": "In our tests HSE06 left no gap in two magnets that are measured to have one of about 1 eV or more."}, "notes": ["The calculation keeps the crystal's symmetry, so it could miss a gap that needs orbitals or charges to order, or atoms to pair.", "The remaining notes are on the crystal's structure and ground state.", "A partly filled 5f shell has several states in r²SCAN, and a calculation can end in one that is up to 0.1 eV per atom above the lowest, with another gap and another ranking of the magnetic orders. In our tests, r²SCAN's volumes for metals with moments on uranium ran from 4% too small to 7% too large. In our tests against measurement, r²SCAN bound U₂N₃ too strongly, by 0.12 to 0.15 eV per atom, though it had UN's formation energy right.", "DFT can miss strong correlation in the 5f bands of uranium, so the real states at the Fermi level may be quite different.", "r²SCAN can give a metal moments that are too large, or that the real one lacks, and can choose the wrong order."], "caution": "The crystal's structure or ground state is in some doubt; see the notes after the results.", "values": {"band_gap_eV": 0.0, "sizes_of_the_largest_moments_within_atomic_spheres_μB": {"U": 0.94}}, "structure": {"cell": {"a": 6.314, "b": 10.928, "c": 6.364, "beta": 109.3}, "sites": [["La", "2a", 0, 0, 0], ["La", "4g", 0, 0.3327, 0], ["Th", "4h", 0, 0.1665, 0.5], ["U", "2d", 0, 0.5, 0.5], ["N", "4i", 0.261, 0, 0.7139], ["N", "8j", 0.2241, 0.3456, 0.7084]], "relaxed_in": "r²SCAN", "starting_structure": "a calculated one from the Alexandria database"}, "ground_state": {"method": "r²SCAN", "program": "dft", "energy_above_hull_meV_per_atom": 0, "band_gap_eV": 0.0, "band_gap_with_spin_orbit_eV": 0.0, "magnetic_order": "antiferromagnetic"}, "notes_on_the_results": {"notes": ["The remaining notes are on the crystal's structure and ground state.", "The ground state's moments on uranium are the spins alone, without the orbital moments that spin–orbit coupling brings. The real moments on uranium, and their order, may be quite different, and in many such metals they vanish."]}, "run_times": {"this_property": ["HSE06 single point with band energies (24 atoms, 48 k-points, bands at 15 k-points, spin-polarised): 61 min on 32 vCPUs (Intel Xeon).", "PBEsol+U single point, with its SCF unconverged (24 atoms, 8 k-points, spin-polarised): 14 min on 4 vCPUs (Intel Xeon).", "PBEsol+U single point, 3 runs (24 atoms, 8 k-points, spin-polarised): 41 s to 24 min each on 4 vCPUs (Intel Xeon), summing to 26 min.", "PBEsol+U search for the lowest filling of the orbitals (24 atoms, 8 k-points, spin-polarised, light settings): 19 min on 4 vCPUs (Intel Xeon).", "HSE06 single point, with its SCF unconverged, 2 runs (24 atoms, 48 k-points, spin-polarised): 9.5 to 11 min each on 32 vCPUs (Intel Xeon).", "Together these used 47 vCPU-hours."]}}